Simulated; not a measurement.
{"material": "amorphous Al₀.₉La₀.₁O₁.₅ on monolayer MoTe₂", "family": "amorphous insulators on monolayer channels", "design": {"channel": "MoTe2", "host": "Al", "guest": "La", "share": 0.1, "nitrogen": 0}, "what": "one periodic stack of amorphous Al₀.₉La₀.₁O₁.₅ and monolayer MoTe₂, with two interfaces", "formula": "Al59La7Mo12H8O103Te24", "method": "A stack is periodic, with one perfect trigonal prismatic sheet of 12 formula units between the two faces of a film of the insulator. The film was melted and quenched alone by the learned potential PET-MAD, with every mass set to 25 u, and four hydrogens on each face, which extra anions balance (two H₂O in an oxide). Restraints kept it within 21 Å, the anions apart, and each hydrogen on an anion near its face. That potential, with D3's dispersion, laid the sheet on the film and set the stack's height. Then r²SCAN+rVV10 relaxed its atoms for up to about eight steps at Γ, and r²SCAN at one other k-point lined up the sheet and the film's middle by the potentials at their atoms. The insulator's edges are medians over 6 cells of the glass alone, which PET-MAD quenched and r²SCAN relaxed. They are from PBE0 with 1/ε∞ of exact exchange, in one snapshot of PET-MAD's zero-point and 300 K vibrations. The sheet is cut from the 2H crystal, as r²SCAN+rVV10 relaxes that. Its edges are the free sheet's in HSE06, each moved as spin–orbit coupling moves r²SCAN's. The code is our DFT code, but for the crystal, the spin–orbit shifts and the glass's ε∞, which are VASP's.", "check_against_measurements": {"summary": "This method failed its check, against 20 barriers for holes by photoemission on MoS₂ and WS₂ of one or more layers. A change of insulator was 1.31 eV off (root mean square), where 0.5 was allowed and predicting no change gives 1.28. The values were 1.0 eV off, and the worst, one each of TiO₂ and ZnO, 2.5 eV. Three changes of channel on silica were 0.95 eV off, against 0.57. Six conduction edges by internal photoemission were from 0.4 eV too low to 1.4 eV too high. These figures are from before hydrogen was tethered to the anions in the melt. The channel's gap, which the barrier for electrons subtracts, is unchecked, as are the density, the permittivity and the bonds.", "properties": {}}, "caveats": ["The barriers rest on the dipoles of the film's faces, which the potential and the assumed amount of hydrogen set, and the standard errors leave that out. The potential feels no long-range field, and nothing keeps a film unpolarised. So a stack's barriers are for the film's middle, between faces whose own can differ by 2 eV. An insulator that is grown on a sheet may meet it quite differently, and its screening of the sheet's gap isn't included.", "A stack has a gap if r²SCAN gives it over 0.3 eV at its one k-point. The others are averaged in, and the mean is unsound if they are the majority.", "By our own rule, a cell is partly crystallised if its cations' strongest Bragg peak is over half a perfect crystal's. Glassy ones have 0.15 to 0.4 of it, and some lie between.", "The hybrid's gaps of these glasses can miss those of real films by about 2 eV either way. Silica's is 9.9 eV against a measured 8.9 (Afanas'ev and Stesmans, 2000).", "The quick quench leaves defects in some films, such as molecules of water, or silicon with under four anions."], "this_stack": {"electron_barrier_ev": 1.585, "hole_barrier_ev": 4.108, "r2scan_gap_at_one_k_point_ev": 1.513}, "mean_of_all_stacks": {"electron_barrier_ev": 1.752, "hole_barrier_ev": 3.939, "percent_with_a_gap": 100.0}, "partly_crystallised": false, "strongest_bragg_peak_of_the_cations": 0.155, "closest_pair_across_without_hydrogen": {"atoms": "Te–O", "angstrom": 3.09}, "hydrogens_on_no_anion": 0, "oxygens_with_two_or_more_hydrogens": 0, "quench_ps": 14.1, "structure_from_learned_potential": {"lattice_angstrom": [[12.271, 0.0, 0.0], [-6.135, 10.627, 0.0], [0.0, 0.0, 25.248]], "sites_fractional": [["Mo", 0.175, 0.6584, 0.063], ["Te", 0.8442, 0.3234, 0.992], ["Te", 0.8405, 0.3223, 0.1347], ["Mo", 0.3411, 0.99, 0.0633], ["Te", 0.0086, 0.6565, 0.9911], ["Te", 0.0079, 0.6577, 0.1342], ["Mo", 0.174, 0.1563, 0.064], ["Te", 0.8384, 0.8216, 0.9906], ["Te", 0.8373, 0.8198, 0.1318], ["Mo", 0.3417, 0.4914, 0.0631], ["Te", 0.0092, 0.1558, 0.9928], ["Te", 0.0062, 0.1553, 0.1345], ["Mo", 0.5079, 0.8249, 0.063], ["Te", 0.1741, 0.4898, 0.9917], ["Te", 0.1755, 0.4919, 0.1338], ["Mo", 0.5087, 0.3235, 0.063], ["Te", 0.1744, 0.9904, 0.9923], ["Te", 0.1708, 0.9871, 0.1335], ["Mo", 0.6717, 0.6547, 0.0618], ["Te", 0.339, 0.3218, 0.993], ["Te", 0.3428, 0.3247, 0.1343], ["Mo", 0.8397, 0.9894, 0.0623], ["Te", 0.5061, 0.6582, 0.9916], ["Te", 0.5086, 0.6578, 0.1341], ["Mo", 0.6751, 0.1568, 0.0623], ["Te", 0.3414, 0.8247, 0.9916], ["Te", 0.3415, 0.8241, 0.1348], ["Mo", 0.8437, 0.4901, 0.0635], ["Te", 0.5064, 0.1555, 0.9916], ["Te", 0.5097, 0.1581, 0.1337], ["Mo", 0.0058, 0.8214, 0.0618], ["Te", 0.6788, 0.4898, 0.9928], ["Te", 0.675, 0.4904, 0.1338], ["Mo", 0.0085, 0.323, 0.0635], ["Te", 0.6738, 0.9894, 0.9908], ["Te", 0.6748, 0.9914, 0.1339], ["O", 0.5963, 0.6377, 0.5663], ["O", 0.9999, 0.3886, 0.3611], ["O", 0.5262, 0.0757, 0.4245], ["O", 0.2712, 0.8118, 0.6771], ["O", 0.6225, 0.143, 0.2588], ["O", 0.4423, 0.3564, 0.6068], ["Al", 0.438, 0.2232, 0.6462], ["O", 0.9085, 0.7668, 0.4082], ["Al", 0.6928, 0.0704, 0.2894], ["Al", 0.3607, 0.0156, 0.4312], ["Al", 0.5568, 0.5335, 0.4049], ["O", 0.8891, 0.6941, 0.7123], ["O", 0.0001, 0.9725, 0.8933], ["Al", 0.9042, 0.1365, 0.4774], ["Al", 0.8047, 0.7801, 0.354], ["La", 0.0705, 0.4462, 0.7027], ["Al", 0.712, 0.1216, 0.4219], ["O", 0.5632, 0.0327, 0.8534], ["Al", 0.2653, 0.3055, 0.6968], ["O", 0.5129, 0.8088, 0.3628], ["O", 0.8481, 0.7755, 0.6056], ["Al", 0.507, 0.8948, 0.8185], ["O", 0.0892, 0.2069, 0.3401], ["O", 0.6929, 0.9019, 0.5739], ["O", 0.8021, 0.4583, 0.3606], ["O", 0.3265, 0.8681, 0.4037], ["O", 0.4324, 0.5727, 0.6407], ["O", 0.5275, 0.4916, 0.8938], ["La", 0.7186, 0.6186, 0.8321], ["O", 0.6053, 0.2697, 0.6309], ["La", 0.4908, 0.6603, 0.7297], ["O", 0.6948, 0.3081, 0.8726], ["Al", 0.3032, 0.3091, 0.567], ["Al", 0.7918, 0.6822, 0.4555], ["Al", 0.9557, 0.5759, 0.521], ["O", 0.9496, 0.0336, 0.6041], ["O", 0.345, 0.1032, 0.5974], ["O", 0.6907, 0.5056, 0.5918], ["Al", 0.4135, 0.1502, 0.534], ["O", 0.8512, 0.4123, 0.5576], ["Al", 0.8947, 0.4129, 0.3972], ["O", 0.5578, 0.8129, 0.4806], ["O", 0.892, 0.9461, 0.3438], ["O", 0.7599, 0.1644, 0.5911], ["O", 0.9009, 0.9997, 0.7924], ["O", 0.264, 0.4682, 0.8458], ["Al", 0.3096, 0.2562, 0.4451], ["O", 0.4411, 0.6322, 0.2719], ["O", 0.2604, 0.4663, 0.3487], ["O", 0.1969, 0.5307, 0.4527], ["O", 0.5056, 0.182, 0.7816], ["O", 0.3416, 0.0884, 0.2463], ["Al", 0.4898, 0.9462, 0.3722], ["O", 0.6641, 0.5238, 0.4485], ["La", 0.2339, 0.1248, 0.3212], ["Al", 0.0039, 0.8003, 0.5987], ["Al", 0.0413, 0.0337, 0.5462], ["Al", 0.286, 0.9494, 0.638], ["O", 0.6312, 0.4382, 0.774], ["Al", 0.3337, 0.4814, 0.2851], ["O", 0.3964, 0.2817, 0.7066], ["O", 0.9869, 0.2905, 0.5119], ["Al", 0.5244, 0.3865, 0.2922], ["O", 0.2712, 0.4349, 0.5439], ["O", 0.6448, 0.9177, 0.264], ["O", 0.4502, 0.5884, 0.423], ["O", 0.6673, 0.447, 0.2583], ["O", 0.1255, 0.7681, 0.7675], ["O", 0.7643, 0.7691, 0.5046], ["Al", 0.1622, 0.693, 0.6237], ["Al", 0.9891, 0.0763, 0.8505], ["Al", 0.7576, 0.5317, 0.3127], ["Al", 0.1223, 0.6272, 0.4375], ["Al", 0.997, 0.144, 0.7531], ["O", 0.3741, 0.3641, 0.2799], ["O", 0.404, 0.7554, 0.8508], ["O", 0.2355, 0.3494, 0.6349], ["O", 0.737, 0.0781, 0.4895], ["O", 0.1293, 0.6096, 0.8542], ["O", 0.9259, 0.9533, 0.235], ["O", 0.6173, 0.0967, 0.698], ["O", 0.6782, 0.7181, 0.4032], ["Al", 0.2924, 0.4832, 0.415], ["O", 0.0186, 0.6662, 0.5837], ["Al", 0.5579, 0.7697, 0.2972], ["O", 0.8508, 0.1033, 0.2929], ["Al", 0.2461, 0.832, 0.3385], ["Al", 0.2785, 0.6195, 0.8296], ["O", 0.655, 0.0503, 0.3583], ["Al", 0.0198, 0.6403, 0.8109], ["Al", 0.2715, 0.783, 0.7445], ["Al", 0.7733, 0.182, 0.7252], ["O", 0.6345, 0.5876, 0.6809], ["O", 0.9494, 0.4979, 0.7763], ["O", 0.7038, 0.7705, 0.3003], ["O", 0.5741, 0.2601, 0.5223], ["O", 0.0388, 0.3079, 0.7761], ["Al", 0.008, 0.7555, 0.3607], ["O", 0.1009, 0.1772, 0.6962], ["Al", 0.5538, 0.7515, 0.419], ["O", 0.166, 0.4076, 0.2633], ["Al", 0.2891, 0.5051, 0.6084], ["O", 0.8549, 0.6347, 0.5111], ["Al", 0.6221, 0.1323, 0.6291], ["Al", 0.2014, 0.335, 0.799], ["Al", 0.9024, 0.2998, 0.5724], ["Al", 0.6183, 0.1796, 0.8285], ["O", 0.1019, 0.6865, 0.3765], ["O", 0.2482, 0.7448, 0.2849], ["O", 0.3246, 0.0025, 0.4988], ["Al", 0.4158, 0.4735, 0.8464], ["O", 0.0793, 0.9101, 0.5462], ["O", 0.9175, 0.6676, 0.8459], ["O", 0.0472, 0.6178, 0.6785], ["O", 0.7677, 0.281, 0.4267], ["Al", 0.4738, 0.3119, 0.7721], ["O", 0.7334, 0.7569, 0.7661], ["O", 0.408, 0.9745, 0.3203], ["Al", 0.5492, 0.5275, 0.6203], ["Al", 0.0659, 0.1966, 0.627], ["O", 0.6081, 0.8819, 0.7714], ["O", 0.1418, 0.8973, 0.3366], ["O", 0.4068, 0.9154, 0.7684], ["O", 0.5117, 0.5992, 0.8079], ["O", 0.3666, 0.3316, 0.8129], ["Al", 0.6327, 0.7736, 0.528], ["O", 0.2731, 0.4188, 0.7393], ["La", 0.6042, 0.3189, 0.4121], ["Al", 0.4804, 0.1146, 0.2824], ["O", 0.8445, 0.0911, 0.7208], ["Al", 0.8057, 0.9339, 0.278], ["O", 0.25, 0.8401, 0.5847], ["O", 0.2688, 0.6414, 0.7602], ["Al", 0.8071, 0.9012, 0.617], ["Al", 0.1026, 0.3566, 0.3301], ["O", 0.4814, 0.236, 0.3213], ["Al", 0.4771, 0.06, 0.7351], ["O", 0.76, 0.8613, 0.6822], ["O", 0.9818, 0.0575, 0.49], ["Al", 0.6608, 0.0234, 0.5511], ["La", 0.9212, 0.3333, 0.8489], ["O", 0.0074, 0.3015, 0.6196], ["O", 0.2123, 0.3296, 0.4478], ["O", 0.4308, 0.3719, 0.4093], ["O", 0.1555, 0.1755, 0.5742], ["O", 0.6083, 0.5031, 0.3437], ["Al", 0.1945, 0.8633, 0.5249], ["O", 0.1995, 0.5739, 0.6179], ["O", 0.1033, 0.8725, 0.6553], ["Al", 0.9288, 0.1018, 0.3527], ["Al", 0.7516, 0.6522, 0.5562], ["O", 0.119, 0.1706, 0.8061], ["La", 0.7825, 0.464, 0.7092], ["O", 0.9435, 0.1797, 0.8759], ["O", 0.9662, 0.5099, 0.456], ["O", 0.8741, 0.6941, 0.3162], ["Al", 0.6822, 0.3656, 0.569], ["O", 0.3019, 0.1199, 0.4121], ["Al", 0.7627, 0.922, 0.7525], ["O", 0.389, 0.0699, 0.6841], ["O", 0.8458, 0.3239, 0.6902], ["Al", 0.1495, 0.3921, 0.4956], ["O", 0.5305, 0.0159, 0.5833], ["O", 0.1259, 0.7202, 0.4911], ["O", 0.8716, 0.1345, 0.41], ["O", 0.3448, 0.2435, 0.5111], ["Al", 0.7675, 0.7249, 0.7021], ["Al", 0.0493, 0.7517, 0.7052], ["O", 0.7523, 0.2209, 0.7894], ["H", 0.1858, 0.6573, 0.2835], ["H", 0.1294, 0.3669, 0.2302], ["H", 0.2984, 0.0109, 0.2264], ["H", 0.9395, 0.8827, 0.2368], ["H", 0.5102, 0.4205, 0.9157], ["H", 0.0068, 0.9038, 0.8785], ["H", 0.6623, 0.2969, 0.9081], ["H", 0.1404, 0.6462, 0.8893]]}, "structure_after_r2scan": {"lattice_angstrom": [[12.271, 0.0, 0.0], [-6.135, 10.627, 0.0], [0.0, 0.0, 25.248]], "sites_fractional": [["Mo", 0.1842, 0.6309, 0.0613], ["Te", 0.8516, 0.2933, 0.9899], ["Te", 0.8497, 0.2924, 0.1329], ["Mo", 0.3503, 0.9591, 0.061], ["Te", 0.0179, 0.626, 0.9889], ["Te", 0.0164, 0.6275, 0.1328], ["Mo", 0.1816, 0.1268, 0.0614], ["Te", 0.8458, 0.7906, 0.9882], ["Te", 0.8469, 0.7896, 0.1304], ["Mo", 0.3521, 0.4612, 0.0608], ["Te", 0.0176, 0.1271, 0.9899], ["Te", 0.0154, 0.1264, 0.1329], ["Mo", 0.5149, 0.7945, 0.0617], ["Te", 0.183, 0.4612, 0.9905], ["Te", 0.1833, 0.4608, 0.1301], ["Mo", 0.5153, 0.2912, 0.0611], ["Te", 0.1826, 0.9596, 0.9899], ["Te", 0.1792, 0.9564, 0.1305], ["Mo", 0.6801, 0.6258, 0.0602], ["Te", 0.3475, 0.2914, 0.9905], ["Te", 0.3501, 0.2938, 0.1325], ["Mo", 0.8513, 0.9598, 0.0602], ["Te", 0.5149, 0.6309, 0.9902], ["Te", 0.5168, 0.6274, 0.1329], ["Mo", 0.6833, 0.1277, 0.0604], ["Te", 0.3502, 0.7948, 0.9893], ["Te", 0.3503, 0.795, 0.134], ["Mo", 0.8538, 0.4602, 0.0612], ["Te", 0.5151, 0.1255, 0.9894], ["Te", 0.5171, 0.1262, 0.132], ["Mo", 0.0127, 0.7893, 0.0594], ["Te", 0.6859, 0.4595, 0.9919], ["Te", 0.6839, 0.4598, 0.1317], ["Mo", 0.015, 0.2911, 0.0608], ["Te", 0.6828, 0.9599, 0.9894], ["Te", 0.6855, 0.9618, 0.1316], ["O", 0.5944, 0.6434, 0.5677], ["O", 0.9952, 0.3974, 0.3606], ["O", 0.5238, 0.0848, 0.4258], ["O", 0.2698, 0.8166, 0.6776], ["O", 0.6216, 0.1565, 0.2605], ["O", 0.4408, 0.362, 0.6075], ["Al", 0.4376, 0.2286, 0.6468], ["O", 0.9051, 0.7759, 0.4087], ["Al", 0.6903, 0.0817, 0.2902], ["Al", 0.3583, 0.0246, 0.4322], ["Al", 0.5535, 0.5434, 0.4059], ["O", 0.8886, 0.698, 0.7132], ["O", 0.9999, 0.9675, 0.8905], ["Al", 0.9018, 0.1427, 0.4774], ["Al", 0.7995, 0.7885, 0.3547], ["La", 0.07, 0.4507, 0.7026], ["Al", 0.7094, 0.1311, 0.4228], ["O", 0.5649, 0.0376, 0.8521], ["Al", 0.2656, 0.3112, 0.6964], ["O", 0.5093, 0.8193, 0.3646], ["O", 0.8472, 0.7807, 0.6061], ["Al", 0.5071, 0.8987, 0.8183], ["O", 0.0851, 0.2151, 0.3397], ["O", 0.6915, 0.9081, 0.5754], ["O", 0.7983, 0.4678, 0.3613], ["O", 0.3243, 0.878, 0.4045], ["O", 0.431, 0.5774, 0.6423], ["O", 0.5298, 0.4818, 0.8932], ["La", 0.7202, 0.6265, 0.8352], ["O", 0.6043, 0.2754, 0.6318], ["La", 0.4921, 0.662, 0.7321], ["O", 0.7006, 0.314, 0.8719], ["Al", 0.3021, 0.3161, 0.5676], ["Al", 0.7891, 0.6907, 0.4562], ["Al", 0.9541, 0.5831, 0.5214], ["O", 0.9489, 0.0393, 0.6043], ["O", 0.3419, 0.1096, 0.5983], ["O", 0.6887, 0.5112, 0.5922], ["Al", 0.411, 0.1566, 0.5351], ["O", 0.8498, 0.4186, 0.5582], ["Al", 0.891, 0.4214, 0.3974], ["O", 0.5546, 0.8191, 0.4828], ["O", 0.8861, 0.9537, 0.344], ["O", 0.7574, 0.1696, 0.5911], ["O", 0.9022, 0.0015, 0.791], ["O", 0.2655, 0.47, 0.8464], ["Al", 0.3071, 0.2644, 0.4464], ["O", 0.4352, 0.6409, 0.2731], ["O", 0.2555, 0.4714, 0.3495], ["O", 0.1938, 0.537, 0.4531], ["O", 0.5058, 0.1867, 0.7818], ["O", 0.3409, 0.1029, 0.2463], ["Al", 0.4874, 0.9569, 0.373], ["O", 0.6596, 0.5325, 0.4497], ["La", 0.2347, 0.1383, 0.3213], ["Al", 0.0031, 0.8066, 0.5995], ["Al", 0.0397, 0.0397, 0.546], ["Al", 0.2849, 0.9551, 0.6389], ["O", 0.6298, 0.4428, 0.7751], ["Al", 0.3284, 0.49, 0.2857], ["O", 0.3969, 0.2871, 0.7067], ["O", 0.9846, 0.2964, 0.5125], ["Al", 0.521, 0.3973, 0.2926], ["O", 0.2714, 0.4425, 0.544], ["O", 0.6372, 0.9269, 0.2663], ["O", 0.4464, 0.5981, 0.4231], ["O", 0.6633, 0.4577, 0.259], ["O", 0.1256, 0.7707, 0.7682], ["O", 0.7614, 0.7752, 0.506], ["Al", 0.1611, 0.6992, 0.624], ["Al", 0.9911, 0.0755, 0.8494], ["Al", 0.7545, 0.5416, 0.313], ["Al", 0.1197, 0.6344, 0.4377], ["Al", 0.9975, 0.1476, 0.7529], ["O", 0.3698, 0.3732, 0.2808], ["O", 0.4055, 0.7585, 0.8499], ["O", 0.234, 0.3556, 0.6349], ["O", 0.7345, 0.0848, 0.4897], ["O", 0.1288, 0.6093, 0.8541], ["O", 0.9061, 0.948, 0.2327], ["O", 0.6166, 0.1008, 0.6982], ["O", 0.6751, 0.7274, 0.4049], ["Al", 0.2897, 0.4882, 0.4156], ["O", 0.0177, 0.673, 0.5838], ["Al", 0.5505, 0.7787, 0.2984], ["O", 0.8469, 0.1111, 0.2929], ["Al", 0.2439, 0.8431, 0.3397], ["Al", 0.2794, 0.6212, 0.8304], ["O", 0.6525, 0.0611, 0.3593], ["Al", 0.0214, 0.6422, 0.8112], ["Al", 0.2714, 0.786, 0.7449], ["Al", 0.7729, 0.1862, 0.7249], ["O", 0.6335, 0.5912, 0.6819], ["O", 0.9512, 0.5016, 0.7754], ["O", 0.6952, 0.7777, 0.3025], ["O", 0.5715, 0.2656, 0.5234], ["O", 0.04, 0.3116, 0.7755], ["Al", 0.0046, 0.7658, 0.3609], ["O", 0.1011, 0.1819, 0.6955], ["Al", 0.5506, 0.7611, 0.4204], ["O", 0.1624, 0.4193, 0.264], ["Al", 0.2894, 0.5123, 0.6087], ["O", 0.8527, 0.6408, 0.5111], ["Al", 0.6197, 0.1369, 0.6296], ["Al", 0.2033, 0.338, 0.7991], ["Al", 0.9001, 0.3054, 0.5733], ["Al", 0.6195, 0.1854, 0.8288], ["O", 0.0982, 0.6966, 0.3774], ["O", 0.253, 0.7551, 0.2883], ["O", 0.3211, 0.0102, 0.4995], ["Al", 0.4164, 0.4728, 0.8483], ["O", 0.078, 0.9163, 0.5469], ["O", 0.9167, 0.6669, 0.8456], ["O", 0.0471, 0.6235, 0.6787], ["O", 0.764, 0.2902, 0.4269], ["Al", 0.4734, 0.3157, 0.7724], ["O", 0.7303, 0.7592, 0.7665], ["O", 0.4056, 0.9872, 0.3215], ["Al", 0.5479, 0.5323, 0.6214], ["Al", 0.0649, 0.2023, 0.6268], ["O", 0.6083, 0.8862, 0.771], ["O", 0.1394, 0.9076, 0.3373], ["O", 0.4065, 0.9187, 0.7683], ["O", 0.5114, 0.602, 0.8115], ["O", 0.3647, 0.3334, 0.8126], ["Al", 0.6297, 0.7789, 0.5297], ["O", 0.2736, 0.4235, 0.7394], ["La", 0.601, 0.3289, 0.4124], ["Al", 0.4778, 0.1257, 0.2824], ["O", 0.8445, 0.0959, 0.721], ["Al", 0.7963, 0.9398, 0.2785], ["O", 0.2488, 0.847, 0.5852], ["O", 0.2672, 0.6439, 0.7608], ["Al", 0.8069, 0.9067, 0.6176], ["Al", 0.0979, 0.365, 0.3298], ["O", 0.4783, 0.2468, 0.3221], ["Al", 0.4769, 0.0638, 0.7356], ["O", 0.7614, 0.8659, 0.6828], ["O", 0.9781, 0.0625, 0.4899], ["Al", 0.6577, 0.0277, 0.5514], ["La", 0.9216, 0.3329, 0.8491], ["O", 0.0056, 0.3063, 0.6199], ["O", 0.2076, 0.335, 0.4487], ["O", 0.4253, 0.3822, 0.4101], ["O", 0.1536, 0.1827, 0.5733], ["O", 0.6048, 0.5121, 0.3449], ["Al", 0.1933, 0.8697, 0.5255], ["O", 0.1988, 0.5803, 0.6173], ["O", 0.1026, 0.8778, 0.6561], ["Al", 0.9248, 0.1096, 0.3525], ["Al", 0.7496, 0.6575, 0.5567], ["O", 0.1193, 0.1732, 0.8052], ["La", 0.7822, 0.4674, 0.7123], ["O", 0.9451, 0.1789, 0.8748], ["O", 0.9638, 0.5172, 0.4562], ["O", 0.8701, 0.704, 0.3167], ["Al", 0.6808, 0.3716, 0.5698], ["O", 0.3024, 0.1305, 0.4131], ["Al", 0.7627, 0.9262, 0.7524], ["O", 0.3898, 0.0749, 0.6844], ["O", 0.845, 0.3283, 0.6898], ["Al", 0.1472, 0.3995, 0.4966], ["O", 0.5279, 0.0198, 0.5841], ["O", 0.1249, 0.7265, 0.4918], ["O", 0.8691, 0.1435, 0.4101], ["O", 0.3448, 0.2518, 0.5117], ["Al", 0.7669, 0.7283, 0.7029], ["Al", 0.0491, 0.7569, 0.7062], ["O", 0.7523, 0.2266, 0.7887], ["H", 0.1937, 0.6666, 0.2875], ["H", 0.129, 0.3977, 0.2286], ["H", 0.2965, 0.0316, 0.2229], ["H", 0.9125, 0.8729, 0.2339], ["H", 0.5157, 0.4069, 0.9114], ["H", 0.0094, 0.9007, 0.8754], ["H", 0.6726, 0.3148, 0.9075], ["H", 0.1335, 0.6383, 0.8904]]}, "definitions": "The barrier for holes is the channel's valence edge less the insulator's, and that for electrons is the insulator's conduction edge less the channel's. By our own rule, the glass's valence edge passes over one filled level for every 20 anions, which in oxides usually puts it 0.2 to 0.7 eV under the highest, and with nitrogen can put it further. Its conduction edge passes over up to as many empty levels that are spread over fewer than ten atoms.", "run_times": ["r²SCAN and HSE06 on the channel in our DFT code, 2 runs (3 to 12 atoms): 17 to 235 s each on 16 vCPUs (AMD EPYC, Intel Xeon).", "melt, quench and vibrations of the glass with PET-MAD, 6 runs (120 atoms): 2,777 to 2,895 s each on 4 vCPUs (AMD EPYC).", "r²SCAN relaxation of the glass in our DFT code, 6 runs (120 atoms): 106 to 367 s each on 16 vCPUs (AMD EPYC, Intel Xeon).", "levels of the glass in our DFT code, once with HSE06 and twice with dielectric-dependent PBE0, 6 runs (120 atoms): 172 to 497 s each on 16 vCPUs (AMD EPYC, Intel Xeon).", "melt and quench of the film with PET-MAD, 16 runs (177 atoms): 2,687 to 3,466 s each on 4 vCPUs (AMD EPYC).", "relaxation of the sheet on the film with PET-MAD and D3, 16 runs (213 atoms): 375 to 1,069 s each on 4 vCPUs (AMD EPYC, Intel Xeon).", "r²SCAN+rVV10 relaxation of the stack in our DFT code, 16 runs (213 atoms): 80 to 313 s each on 16 vCPUs (AMD EPYC, Intel Xeon)."]}